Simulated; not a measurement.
{"formula": "Ta2Co2Rh", "space_group": "P4/mbm", "property": "optical response and colour of a metal", "method": {"name": "r²SCAN", "program": "dft", "known_error": "In our tests on 21 metals, its reflectance near 633 nm missed the measured one by 4 percentage points in the median, but by 19 to 28 in copper, TiN and AuAl₂, and in an earlier test by 38 in VN."}, "notes": ["The spectrum is that of independent particles, without local fields or spin–orbit coupling. The free electrons' damping isn't calculated, but taken as 0.1 eV. The transitions between bands are smeared by 0.1 eV, and their lifetimes, which would smooth peaks and dips, are left out.", "A reflectance is a flat surface's at normal incidence, and the colour is that of its mirror reflection in daylight. They and ε are means over polarisations. The film is free-standing and has that mean ε, and the sunlight is AM1.5G. The sphere is far smaller than the wavelength, and a value for a range is a mean over photon energy. The dip is the lowest clear local minimum from 390 to 750 nm, and its place is only rough.", "These are the figures of the magnetic order that is given, and can change much with that order. The plasma energy and colour can be far off if the moments are false.", "The lowest plasmon is taken as the first energy at which ε₁ rises through zero with an ε₂ under 2, or under 5 if that zero is sharp. The strongest peak of energy loss can lie far higher. Over 8 eV ε₁ often grazes zero, so the plasmon can be many eV wide, and another zero could have counted. Its energy hasn't been tested against measurement.", "The remaining notes are on the crystal's structure and ground state.", "r²SCAN puts the magnetic metals Cr, Fe and Co too low in energy beside many of their compounds, so one that has been made can seem unstable, most of all where that element is among its competing phases.", "r²SCAN can give a metal moments that are too large, or that the real one lacks, and can choose the wrong order."], "values": {"unscreened_plasma_energy_of_free_electrons_eV": 3.37, "least_unscreened_plasma_energy_over_polarisations_eV": 2.89, "polarisation_of_plasmon_and_onset": "along c", "lowest_plasmon_eV": 15.33, "interband_onset_eV": null, "reflectance_percent": {"450 nm": 52, "550 nm": 51, "633 nm": 54, "650 nm": 55}, "permittivity_at_633_nm": {"ε1": 4.7, "ε2": 24}, "dip_in_reflectance": {"wavelength_nm": 510, "reflectance_percent": 49}, "interband_ε2": {"0.5 eV": 71, "0.75 eV": 46, "1 eV": 32, "1.25 eV": 30, "1.5 eV": 31, "2 eV": 23, "3 eV": 26, "5 eV": 14}, "colour_CIELAB": {"L*": 77, "a*": 3, "b*": 0, "C*": 3}, "sunlight_absorbed_by_an_opaque_piece_percent": 43, "daylight_through_a_10_nm_film_percent": 20, "width_of_hyperbolic_range_eV": 0.0, "absorption_of_a_small_sphere_in_water_um2_per_um3": {"400 to 700 nm": 9.3, "700 to 1350 nm": 4.1}, "mean_interband_ε2_from_800_to_2500_nm": 39}, "structure": {"cell": {"a": 6.826, "c": 2.979}, "sites": [["Ta", "4g", 0.1737, 0.6737, 0], ["Co", "4h", 0.373, 0.873, 0.5], ["Rh", "2b", 0, 0, 0.5]], "relaxed_in": "r²SCAN", "starting_structure": "a calculated one from the Alexandria database"}, "ground_state": {"method": "r²SCAN", "program": "dft", "energy_above_hull_meV_per_atom": 65, "magnetic_order": "antiferromagnetic"}, "notes_on_the_results": {"notes": ["The free electrons' plasma energy is 3.37 eV (2.9 across c and 4.2 along c). The plasmon is given for light polarised along c, where the crystal conducts best. That polarisation's ε₁ first rises through zero at 2.20 eV, but with an ε₂ of 19 that is too damped to count as a plasmon. The lowest zero that is sharp, or has little loss, is the plasmon at 15.33 eV.", "Up to 8 eV, the mean ε₂ of the transitions between bands has a local peak of 26 at 3.0 eV. For light polarised along c, the ε₂ of the transitions between bands is already over 1 at 0.3 eV, the lowest energy that is looked at, so no onset is given. A clear window, in which it stays under 1 just above the plasmon, is looked for only where the plasmon lies under 5 eV.", "At 633 nm, by axis, ε is 8.6 + 23i across c and −3.1 + 25i along c. Depending on the polarisation, it reflects 52% across c and 59% along c, a contrast of 8 points by the unrounded values.", "The absorption of a small sphere of it in water has no strong, clear peak between 0.5 and 5 eV, but rises to 38 μm² per μm³ by 5 eV. The sphere's plasmon needs ε₁ near −3.5 and a small ε₂.", "From 0.78 eV to 2.19 eV, ε₁ is negative for one polarisation and positive for another, and that is the widest of several such stretches. But to count as hyperbolic it has to be larger in size than ε₂ in both, and no such range is 0.05 eV wide. Within that stretch it comes nearest at 1.03 eV, where ε is 8.7 + 29i across c and −11 + 39i along c."]}, "run_times": {"this_property": ["r²SCAN single point with independent-particle optics (10 atoms, 600 k-points, 300-point k-mesh for the optics, 172 bands, k·p interpolation between the k-points, spin-polarised): 89 s on 16 vCPUs (AMD EPYC)."]}}